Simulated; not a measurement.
{"formula": "Rb5Br2Cl3", "space_group": "C2/m", "property": "electric field gradients and quadrupole couplings", "method": {"name": "r²SCAN+rVV10", "program": "dft", "known_error": "In our tests on 74 crystals, 83 quadrupole couplings of various elements lay typically 10% from the measured ones, and within 25% four times in five, though small ones can be far off."}, "notes": ["The gradients are for atoms at rest. Vzz is the tensor's principal value of largest size. A coupling is the size of eQVzz/h, for the isotope's tabulated quadrupole moment Q (Stone, IAEA, INDC(NDS)-0833, 2021). A site's number counts its element's sites in the structure's order.", "The remaining notes are on the crystal's structure and ground state.", "The gap of a halide in r²SCAN+rVV10 is typically 25 to 35% too narrow, by our tests."], "caution": "Some of these results are doubtful; see the notes after them.", "structure": {"cell": {"a": 16.937, "b": 4.552, "c": 12.116, "beta": 126.46}, "sites": [["Rb", "2a", 0, 0, 0], ["Rb", "4i", 0.0952, 0, 0.4135], ["Rb", "4i", 0.2923, 0, 0.195], ["Br", "4i", 0.3302, 0, 0.7308], ["Cl", "2d", 0, 0.5, 0.5], ["Cl", "4i", 0.1145, 0, 0.8734]], "relaxed_in": "r²SCAN+rVV10", "starting_structure": "a calculated one from the Alexandria database"}, "values": {"sites": {"Rb1": {"Vzz_1e21_V_per_m2": -6.64, "asymmetry": 0.11, "isotope": "87Rb", "quadrupole_coupling_size_MHz": 21.4, "highest_NQR_line_MHz": 10.7}, "Rb2": {"Vzz_1e21_V_per_m2": -1.82, "asymmetry": 0.75, "isotope": "87Rb", "quadrupole_coupling_size_MHz": 5.87, "highest_NQR_line_MHz": 3.2}, "Rb3": {"Vzz_1e21_V_per_m2": 0.59, "asymmetry": 0.71, "isotope": "87Rb", "quadrupole_coupling_size_MHz": 1.9, "highest_NQR_line_MHz": 1.03}, "Br": {"Vzz_1e21_V_per_m2": 1.15, "asymmetry": 0.24, "isotope": "79Br", "quadrupole_coupling_size_MHz": 8.55, "highest_NQR_line_MHz": 4.32}, "Cl1": {"Vzz_1e21_V_per_m2": 1.2, "asymmetry": 0.92, "Vzz_axis": "at 61° to its shortest bond (to Rb)", "isotope": "35Cl", "quadrupole_coupling_size_MHz": 2.37, "highest_NQR_line_MHz": 1.34}, "Cl2": {"Vzz_1e21_V_per_m2": -0.58, "asymmetry": 0.7, "Vzz_axis": "along b", "isotope": "35Cl", "quadrupole_coupling_size_MHz": 1.14, "highest_NQR_line_MHz": 0.616}}}, "ground_state": {"method": "r²SCAN+rVV10", "program": "dft", "energy_above_hull_meV_per_atom": 45, "magnetic_order": "none"}, "notes_on_the_results": {"notes": ["By Löwdin's projections, Cl1's p orbital along the axis of Vzz holds 1.93 electrons, and the two across it 1.94 each on average; Cl2's p orbital along the axis of Vzz holds 1.95 electrons, and the two across it 1.94 each on average. These counts move charge from anions to cations, so they compare only between sites with like neighbours, and to about 0.03 electron. In our tests an imbalance of under 0.2 electron followed the gradient poorly.", "Where the asymmetry is near 1, Vzz's sign and axis say little."]}, "run_times": {"this_property": ["r²SCAN+rVV10 single point with electric field gradients (10 atoms, 120 k-points): 11 s on 16 vCPUs (Intel Xeon).", "r²SCAN+rVV10 single point (10 atoms, 120 k-points): 12 s on 16 vCPUs (Intel Xeon).", "Together these used 6.1 vCPU-minutes."]}}